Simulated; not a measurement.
{"material": "amorphous Hf₀.₆Ti₀.₄O₂ on monolayer MoSe₂", "family": "amorphous insulators on monolayer channels", "design": {"channel": "MoSe2", "host": "Hf", "guest": "Ti", "share": 0.4, "nitrogen": 0}, "what": "one periodic stack of amorphous Hf₀.₆Ti₀.₄O₂ and monolayer MoSe₂, with two interfaces", "formula": "Hf24Mo12Ti16H8O84Se24", "method": "A stack is periodic, with one perfect trigonal prismatic sheet of 12 formula units between the two faces of a film of the insulator. The film was melted and quenched alone by the learned potential PET-MAD, with every mass set to 25 u, and four hydrogens on each face, which extra anions balance (two H₂O in an oxide). Restraints kept it within 21 Å, the anions apart, and each hydrogen on an anion near its face. That potential, with D3's dispersion, laid the sheet on the film and set the stack's height. Then r²SCAN+rVV10 relaxed its atoms for up to about eight steps at Γ, and r²SCAN at one other k-point lined up the sheet and the film's middle by the potentials at their atoms. The insulator's edges are medians over 6 cells of the glass alone, which PET-MAD quenched and r²SCAN relaxed. They are from PBE0 with 1/ε∞ of exact exchange, in one snapshot of PET-MAD's zero-point and 300 K vibrations. The sheet is cut from the 2H crystal, as r²SCAN+rVV10 relaxes that. Its edges are the free sheet's in HSE06, each moved as spin–orbit coupling moves r²SCAN's. The code is our DFT code, but for the crystal, the spin–orbit shifts and the glass's ε∞, which are VASP's.", "check_against_measurements": {"summary": "This method failed its check, against 20 barriers for holes by photoemission on MoS₂ and WS₂ of one or more layers. A change of insulator was 1.31 eV off (root mean square), where 0.5 was allowed and predicting no change gives 1.28. The values were 1.0 eV off, and the worst, one each of TiO₂ and ZnO, 2.5 eV. Three changes of channel on silica were 0.95 eV off, against 0.57. Six conduction edges by internal photoemission were from 0.4 eV too low to 1.4 eV too high. These figures are from before hydrogen was tethered to the anions in the melt. The channel's gap, which the barrier for electrons subtracts, is unchecked, as are the density, the permittivity and the bonds.", "properties": {}}, "caveats": ["The barriers rest on the dipoles of the film's faces, which the potential and the assumed amount of hydrogen set, and the standard errors leave that out. The potential feels no long-range field, and nothing keeps a film unpolarised. So a stack's barriers are for the film's middle, between faces whose own can differ by 2 eV. An insulator that is grown on a sheet may meet it quite differently, and its screening of the sheet's gap isn't included.", "A stack has a gap if r²SCAN gives it over 0.3 eV at its one k-point. The others are averaged in, and the mean is unsound if they are the majority.", "By our own rule, a cell is partly crystallised if its cations' strongest Bragg peak is over half a perfect crystal's. Glassy ones have 0.15 to 0.4 of it, and some lie between.", "The hybrid's gaps of these glasses can miss those of real films by about 2 eV either way. Silica's is 9.9 eV against a measured 8.9 (Afanas'ev and Stesmans, 2000).", "The quick quench leaves defects in some films, such as molecules of water, or silicon with under four anions."], "this_stack": {"electron_barrier_ev": 1.383, "hole_barrier_ev": 2.151, "r2scan_gap_at_one_k_point_ev": 1.908}, "mean_of_all_stacks": {"electron_barrier_ev": 0.868, "hole_barrier_ev": 2.665, "percent_with_a_gap": 100.0}, "partly_crystallised": false, "strongest_bragg_peak_of_the_cations": 0.379, "closest_pair_across_without_hydrogen": {"atoms": "Se–O", "angstrom": 2.98}, "hydrogens_on_no_anion": 0, "oxygens_with_two_or_more_hydrogens": 1, "quench_ps": 14.1, "structure_from_learned_potential": {"lattice_angstrom": [[11.46, 0.0, 0.0], [-5.73, 9.924, 0.0], [0.0, 0.0, 25.14]], "sites_fractional": [["Mo", 0.1843, 0.6688, 0.0667], ["Se", 0.8504, 0.3345, 0.0015], ["Se", 0.8505, 0.3361, 0.1333], ["Mo", 0.3502, 0.0022, 0.0676], ["Se", 0.017, 0.6691, 0.0012], ["Se", 0.0177, 0.6682, 0.1318], ["Mo", 0.1837, 0.1689, 0.068], ["Se", 0.8513, 0.8369, 0.0015], ["Se", 0.8506, 0.8348, 0.1337], ["Mo", 0.3503, 0.5022, 0.0675], ["Se", 0.0175, 0.1685, 0.0021], ["Se", 0.0174, 0.1697, 0.1338], ["Mo", 0.5165, 0.836, 0.0672], ["Se", 0.1837, 0.5012, 0.0014], ["Se", 0.1838, 0.503, 0.1329], ["Mo", 0.5166, 0.3351, 0.0677], ["Se", 0.184, 0.0029, 0.0018], ["Se", 0.1836, 0.0018, 0.1336], ["Mo", 0.6847, 0.6695, 0.067], ["Se", 0.3499, 0.3349, 0.002], ["Se", 0.3506, 0.3365, 0.1336], ["Mo", 0.8518, 0.0028, 0.0682], ["Se", 0.5168, 0.669, 0.0014], ["Se", 0.519, 0.6707, 0.1319], ["Mo", 0.6839, 0.1691, 0.0677], ["Se", 0.3506, 0.8364, 0.0011], ["Se", 0.3495, 0.8348, 0.133], ["Mo", 0.8501, 0.5015, 0.0669], ["Se", 0.517, 0.1689, 0.002], ["Se", 0.5171, 0.169, 0.1331], ["Mo", 0.0175, 0.8359, 0.0674], ["Se", 0.6829, 0.5015, 0.0014], ["Se", 0.6843, 0.5028, 0.133], ["Mo", 0.017, 0.335, 0.0675], ["Se", 0.6853, 0.002, 0.0027], ["Se", 0.6832, 0.0022, 0.1335], ["Ti", 0.8756, 0.5321, 0.6627], ["O", 0.0617, 0.6391, 0.672], ["Hf", 0.0658, 0.4665, 0.4615], ["O", 0.7388, 0.1833, 0.5367], ["O", 0.7769, 0.0844, 0.7299], ["O", 0.3217, 0.3767, 0.7594], ["O", 0.0772, 0.4181, 0.6604], ["O", 0.0305, 0.1685, 0.7003], ["O", 0.6568, 0.4548, 0.6618], ["O", 0.9894, 0.9659, 0.6367], ["Ti", 0.1431, 0.2424, 0.4574], ["Ti", 0.6734, 0.3421, 0.7483], ["Hf", 0.8446, 0.8394, 0.5821], ["O", 0.4225, 0.2196, 0.3706], ["Ti", 0.6501, 0.0284, 0.6642], ["O", 0.858, 0.0822, 0.8407], ["Ti", 0.2683, 0.0925, 0.402], ["Hf", 0.8589, 0.4646, 0.3585], ["Ti", 0.1676, 0.5938, 0.6235], ["Hf", 0.2252, 0.462, 0.7252], ["O", 0.4807, 0.6034, 0.477], ["Hf", 0.4016, 0.8119, 0.7464], ["Hf", 0.9733, 0.9958, 0.3728], ["O", 0.2334, 0.6512, 0.4374], ["O", 0.8398, 0.3817, 0.2891], ["O", 0.9121, 0.4556, 0.6028], ["O", 0.2609, 0.1175, 0.5733], ["O", 0.6048, 0.1352, 0.6265], ["Hf", 0.4395, 0.3716, 0.7067], ["O", 0.6187, 0.7896, 0.3117], ["Ti", 0.6313, 0.4826, 0.5927], ["Hf", 0.7013, 0.0746, 0.8057], ["Hf", 0.9345, 0.2851, 0.569], ["Hf", 0.6816, 0.3149, 0.4965], ["O", 0.024, 0.6611, 0.3574], ["O", 0.2689, 0.3387, 0.5157], ["O", 0.0131, 0.6371, 0.4685], ["O", 0.3982, 0.9789, 0.5789], ["O", 0.4015, 0.5752, 0.2366], ["O", 0.7705, 0.8693, 0.3994], ["Ti", 0.2649, 0.4216, 0.5811], ["O", 0.9767, 0.0606, 0.4477], ["O", 0.5197, 0.2341, 0.7164], ["Ti", 0.5695, 0.031, 0.5523], ["Hf", 0.4138, 0.0819, 0.6529], ["O", 0.6203, 0.4706, 0.7633], ["Hf", 0.5273, 0.7162, 0.6359], ["O", 0.0111, 0.2716, 0.4914], ["Hf", 0.1593, 0.7796, 0.4249], ["Hf", 0.1987, 0.9106, 0.5606], ["O", 0.8919, 0.4122, 0.5078], ["O", 0.8854, 0.6614, 0.7178], ["O", 0.2817, 0.3817, 0.6575], ["O", 0.9682, 0.4063, 0.3967], ["O", 0.8575, 0.012, 0.5535], ["O", 0.2146, 0.9213, 0.6499], ["O", 0.8404, 0.1748, 0.6375], ["O", 0.5279, 0.1193, 0.4841], ["O", 0.4979, 0.5405, 0.3681], ["Hf", 0.557, 0.4042, 0.3931], ["Hf", 0.7092, 0.6581, 0.7251], ["O", 0.4034, 0.8384, 0.268], ["O", 0.979, 0.6791, 0.2502], ["Hf", 0.5187, 0.9836, 0.4277], ["O", 0.7553, 0.8034, 0.6607], ["Ti", 0.6991, 0.9652, 0.353], ["O", 0.0434, 0.3631, 0.7592], ["Ti", 0.6362, 0.6182, 0.4926], ["O", 0.8251, 0.3739, 0.7074], ["O", 0.6347, 0.6565, 0.5798], ["Hf", 0.8932, 0.9634, 0.7128], ["Hf", 0.9417, 0.6043, 0.5445], ["Ti", 0.4338, 0.7023, 0.2874], ["O", 0.0997, 0.9148, 0.3908], ["O", 0.2418, 0.9002, 0.4856], ["O", 0.0415, 0.9429, 0.7387], ["O", 0.3163, 0.1844, 0.6749], ["O", 0.161, 0.165, 0.3794], ["O", 0.5791, 0.9242, 0.5001], ["O", 0.4722, 0.1197, 0.2636], ["O", 0.4406, 0.4163, 0.5812], ["O", 0.1287, 0.4715, 0.5575], ["O", 0.2648, 0.1576, 0.4672], ["O", 0.2351, 0.8231, 0.7581], ["Ti", 0.0413, 0.787, 0.3077], ["Ti", 0.938, 0.2769, 0.7016], ["O", 0.6687, 0.1234, 0.8912], ["O", 0.7042, 0.6133, 0.4276], ["O", 0.2068, 0.4103, 0.4278], ["O", 0.2132, 0.9156, 0.2939], ["O", 0.4991, 0.8076, 0.4043], ["O", 0.0958, 0.2505, 0.5891], ["O", 0.559, 0.2977, 0.5635], ["Hf", 0.1448, 0.1532, 0.641], ["O", 0.7087, 0.3619, 0.4153], ["O", 0.8984, 0.8201, 0.3228], ["O", 0.995, 0.8188, 0.5463], ["O", 0.6042, 0.916, 0.6038], ["O", 0.35, 0.6105, 0.5951], ["O", 0.8424, 0.6342, 0.61], ["Ti", 0.3877, 0.2688, 0.5289], ["O", 0.4755, 0.9902, 0.7021], ["O", 0.2958, 0.6516, 0.6845], ["O", 0.5628, 0.8396, 0.6981], ["Hf", 0.3778, 0.6064, 0.4108], ["O", 0.1413, 0.7061, 0.5752], ["O", 0.5162, 0.3697, 0.4723], ["O", 0.8652, 0.0578, 0.3279], ["O", 0.5302, 0.9087, 0.8051], ["Hf", 0.7856, 0.9763, 0.4799], ["O", 0.3329, 0.6189, 0.7812], ["O", 0.6871, 0.2416, 0.7999], ["O", 0.7122, 0.5209, 0.3369], ["O", 0.3424, 0.9524, 0.3872], ["O", 0.3136, 0.6115, 0.3348], ["O", 0.7616, 0.7968, 0.5017], ["O", 0.7338, 0.52, 0.5248], ["O", 0.5697, 0.0215, 0.3423], ["O", 0.7225, 0.062, 0.4196], ["O", 0.5205, 0.5785, 0.6895], ["Hf", 0.7025, 0.6918, 0.3545], ["Hf", 0.0984, 0.8165, 0.7121], ["Ti", 0.3989, 0.9708, 0.3057], ["O", 0.7687, 0.8196, 0.7651], ["H", 0.7563, 0.3193, 0.2721], ["H", 0.4136, 0.1335, 0.2403], ["H", 0.926, 0.5818, 0.2489], ["H", 0.3404, 0.4831, 0.2464], ["H", 0.6754, 0.2108, 0.8898], ["H", 0.9516, 0.1446, 0.834], ["H", 0.7399, 0.1315, 0.9143], ["H", 0.3669, 0.5993, 0.8127]]}, "structure_after_r2scan": {"lattice_angstrom": [[11.46, 0.0, 0.0], [-5.73, 9.924, 0.0], [0.0, 0.0, 25.14]], "sites_fractional": [["Mo", 0.2689, 0.7241, 0.0696], ["Se", 0.9349, 0.3902, 0.0041], ["Se", 0.9361, 0.3907, 0.1366], ["Mo", 0.436, 0.0568, 0.0705], ["Se", 0.1017, 0.7237, 0.004], ["Se", 0.1037, 0.7235, 0.1365], ["Mo", 0.2694, 0.2239, 0.0704], ["Se", 0.9363, 0.89, 0.0045], ["Se", 0.936, 0.8896, 0.1372], ["Mo", 0.4354, 0.557, 0.0703], ["Se", 0.1025, 0.2226, 0.0042], ["Se", 0.1032, 0.2245, 0.1366], ["Mo", 0.6014, 0.8892, 0.0706], ["Se", 0.2687, 0.5565, 0.0038], ["Se", 0.2671, 0.5568, 0.1353], ["Mo", 0.6024, 0.3904, 0.0703], ["Se", 0.269, 0.0566, 0.0046], ["Se", 0.2693, 0.0571, 0.1366], ["Mo", 0.7693, 0.7242, 0.0706], ["Se", 0.4357, 0.3904, 0.0042], ["Se", 0.436, 0.3909, 0.1365], ["Mo", 0.9374, 0.0565, 0.071], ["Se", 0.6024, 0.7235, 0.0043], ["Se", 0.6018, 0.7231, 0.1366], ["Mo", 0.7692, 0.2243, 0.0707], ["Se", 0.4364, 0.8909, 0.004], ["Se", 0.435, 0.8898, 0.1365], ["Mo", 0.936, 0.5572, 0.0704], ["Se", 0.6023, 0.2239, 0.0044], ["Se", 0.6026, 0.2238, 0.1367], ["Mo", 0.1023, 0.8897, 0.0707], ["Se", 0.7691, 0.5577, 0.0045], ["Se", 0.7688, 0.5568, 0.1365], ["Mo", 0.1014, 0.3895, 0.0698], ["Se", 0.7704, 0.056, 0.0061], ["Se", 0.769, 0.0565, 0.1367], ["Ti", 0.8534, 0.5205, 0.6626], ["O", 0.0399, 0.6277, 0.6709], ["Hf", 0.0417, 0.4541, 0.4605], ["O", 0.714, 0.1709, 0.5356], ["O", 0.7459, 0.0798, 0.7266], ["O", 0.2958, 0.3629, 0.759], ["O", 0.0591, 0.41, 0.6587], ["O", 0.0022, 0.1548, 0.7005], ["O", 0.6285, 0.4455, 0.6615], ["O", 0.9612, 0.9506, 0.6388], ["Ti", 0.1171, 0.2284, 0.4566], ["Ti", 0.6477, 0.3239, 0.7494], ["Hf", 0.8183, 0.8244, 0.584], ["O", 0.3992, 0.2053, 0.3702], ["Ti", 0.6217, 0.015, 0.6633], ["O", 0.8492, 0.0454, 0.8152], ["Ti", 0.2447, 0.0787, 0.4013], ["Hf", 0.8353, 0.4498, 0.357], ["Ti", 0.1453, 0.5803, 0.6213], ["Hf", 0.204, 0.4519, 0.7238], ["O", 0.4555, 0.5874, 0.4748], ["Hf", 0.3775, 0.8018, 0.7455], ["Hf", 0.9502, 0.9815, 0.3723], ["O", 0.2077, 0.6366, 0.4334], ["O", 0.8257, 0.3764, 0.2865], ["O", 0.8893, 0.4443, 0.6021], ["O", 0.2364, 0.1049, 0.5732], ["O", 0.5806, 0.1236, 0.6246], ["Hf", 0.4142, 0.3558, 0.707], ["O", 0.6001, 0.7798, 0.3116], ["Ti", 0.6054, 0.4714, 0.5923], ["Hf", 0.6836, 0.0604, 0.8048], ["Hf", 0.9105, 0.2734, 0.5673], ["Hf", 0.6568, 0.3014, 0.4954], ["O", 0.997, 0.6458, 0.3567], ["O", 0.2423, 0.324, 0.5153], ["O", 0.9905, 0.624, 0.4682], ["O", 0.3735, 0.9667, 0.5764], ["O", 0.4173, 0.5765, 0.2346], ["O", 0.7482, 0.8548, 0.3992], ["Ti", 0.2393, 0.4061, 0.5809], ["O", 0.9523, 0.0471, 0.4472], ["O", 0.4982, 0.2194, 0.7143], ["Ti", 0.5457, 0.0173, 0.5514], ["Hf", 0.3884, 0.0716, 0.6492], ["O", 0.5952, 0.4523, 0.7632], ["Hf", 0.4993, 0.7025, 0.638], ["O", 0.9864, 0.2586, 0.4905], ["Hf", 0.1338, 0.766, 0.4235], ["Hf", 0.1723, 0.8966, 0.5593], ["O", 0.8672, 0.3999, 0.5072], ["O", 0.8621, 0.6482, 0.7167], ["O", 0.2578, 0.3658, 0.6568], ["O", 0.9422, 0.3908, 0.3964], ["O", 0.8307, 0.9954, 0.5529], ["O", 0.1886, 0.9097, 0.6478], ["O", 0.8191, 0.1693, 0.6359], ["O", 0.5047, 0.1069, 0.4823], ["O", 0.4772, 0.5275, 0.3675], ["Hf", 0.5345, 0.3902, 0.3919], ["Hf", 0.6829, 0.6403, 0.7242], ["O", 0.38, 0.8218, 0.2668], ["O", 0.953, 0.6542, 0.2488], ["Hf", 0.4942, 0.9684, 0.4269], ["O", 0.7297, 0.7891, 0.6632], ["Ti", 0.6759, 0.9525, 0.3527], ["O", 0.0217, 0.3559, 0.7565], ["Ti", 0.6106, 0.6014, 0.4911], ["O", 0.7993, 0.3632, 0.7074], ["O", 0.6077, 0.6435, 0.582], ["Hf", 0.8667, 0.9493, 0.7192], ["Hf", 0.9167, 0.5913, 0.5439], ["Ti", 0.4182, 0.6907, 0.2859], ["O", 0.0753, 0.9011, 0.3909], ["O", 0.2174, 0.8861, 0.4843], ["O", 0.0165, 0.9289, 0.7399], ["O", 0.2897, 0.1692, 0.6754], ["O", 0.1368, 0.1503, 0.3785], ["O", 0.5553, 0.9099, 0.4992], ["O", 0.439, 0.0986, 0.2619], ["O", 0.415, 0.4037, 0.5793], ["O", 0.104, 0.459, 0.5559], ["O", 0.24, 0.1437, 0.4665], ["O", 0.2099, 0.8114, 0.7565], ["Ti", 0.0132, 0.7668, 0.3049], ["Ti", 0.9118, 0.2616, 0.7009], ["O", 0.6907, 0.1091, 0.8901], ["O", 0.6814, 0.5988, 0.427], ["O", 0.1833, 0.3963, 0.4269], ["O", 0.1857, 0.8944, 0.2934], ["O", 0.4758, 0.7925, 0.4029], ["O", 0.0694, 0.2357, 0.5891], ["O", 0.5318, 0.2836, 0.5633], ["Hf", 0.1167, 0.1375, 0.6414], ["O", 0.686, 0.3493, 0.4145], ["O", 0.8757, 0.8063, 0.3216], ["O", 0.969, 0.8055, 0.5468], ["O", 0.5766, 0.9004, 0.6034], ["O", 0.3245, 0.5941, 0.5942], ["O", 0.8174, 0.621, 0.61], ["Ti", 0.3624, 0.2553, 0.5278], ["O", 0.4433, 0.9715, 0.6971], ["O", 0.2816, 0.6448, 0.6824], ["O", 0.5426, 0.8307, 0.6993], ["Hf", 0.3532, 0.5917, 0.4084], ["O", 0.1169, 0.6933, 0.5736], ["O", 0.4925, 0.3568, 0.4714], ["O", 0.8426, 0.0446, 0.3278], ["O", 0.5085, 0.9018, 0.8034], ["Hf", 0.7603, 0.9573, 0.4794], ["O", 0.3056, 0.6084, 0.7806], ["O", 0.6616, 0.2217, 0.8008], ["O", 0.6905, 0.5079, 0.3363], ["O", 0.3176, 0.936, 0.3859], ["O", 0.2947, 0.592, 0.3312], ["O", 0.7363, 0.7788, 0.5024], ["O", 0.7084, 0.5065, 0.5244], ["O", 0.5451, 0.0079, 0.342], ["O", 0.6985, 0.0467, 0.4192], ["O", 0.4912, 0.5641, 0.6914], ["Hf", 0.6804, 0.6782, 0.3538], ["Hf", 0.0741, 0.8046, 0.7103], ["Ti", 0.3729, 0.9521, 0.3052], ["O", 0.7384, 0.7958, 0.7669], ["H", 0.7711, 0.2919, 0.2688], ["H", 0.3759, 0.108, 0.2395], ["H", 0.8999, 0.5564, 0.2493], ["H", 0.3578, 0.4817, 0.2406], ["H", 0.647, 0.1572, 0.9032], ["H", 0.933, 0.1019, 0.8332], ["H", 0.7207, 0.079, 0.9208], ["H", 0.3379, 0.5882, 0.8126]]}, "definitions": "The barrier for holes is the channel's valence edge less the insulator's, and that for electrons is the insulator's conduction edge less the channel's. By our own rule, the glass's valence edge passes over one filled level for every 20 anions, which in oxides usually puts it 0.2 to 0.7 eV under the highest, and with nitrogen can put it further. Its conduction edge passes over up to as many empty levels that are spread over fewer than ten atoms.", "run_times": ["r²SCAN and HSE06 on the channel in our DFT code, 2 runs (3 to 12 atoms): 10 to 58 s each on 16 vCPUs (AMD EPYC).", "melt, quench and vibrations of the glass with PET-MAD, 6 runs (105 atoms): 1,919 to 3,175 s each on 4 vCPUs (AMD EPYC).", "r²SCAN relaxation of the glass in our DFT code, 6 runs (105 atoms): 136 to 359 s each on 16 vCPUs (AMD EPYC).", "levels of the glass in our DFT code, once with HSE06 and twice with dielectric-dependent PBE0, 6 runs (105 atoms): 445 to 846 s each on 16 vCPUs (AMD EPYC, Intel Xeon).", "melt and quench of the film with PET-MAD, 16 runs (132 atoms): 1,866 to 3,560 s each on 4 vCPUs (AMD EPYC).", "relaxation of the sheet on the film with PET-MAD and D3, 16 runs (168 atoms): 516 to 724 s each on 4 vCPUs (AMD EPYC).", "r²SCAN+rVV10 relaxation of the stack in our DFT code, 16 runs (168 atoms): 108 to 250 s each on 16 vCPUs (AMD EPYC, Intel Xeon)."]}